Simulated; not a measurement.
{"formula": "SbPO4", "space_group": "Pnma", "property": "effective masses", "method": {"name": "r²SCAN+rVV10 without spin–orbit coupling or phonons, as the bare bands' conductivity masses, averaged over each edge's carriers at 300 K", "program": "The DFT code and BoltzTraP2 26.3.1", "known_error": "In our tests against HSE06 with spin–orbit coupling, r²SCAN's mean masses were 8% off for the electrons of 12 semiconductors and 13% off for the holes of nine, which were mostly too light."}, "notes": ["A carrier's mass is the harmonic mean over directions.", "The distance to the next band is the least at one k-point, among the states within 0.1 eV of the edge.", "Spin–orbit coupling on its heavy atoms can change the masses markedly.", "Coordinates of k are in the reciprocal axes of the conventional cell.", "The remaining notes are on the crystal's structure and ground state.", "The gap in r²SCAN+rVV10 is typically 20 to 30% too narrow, by our tests."], "caution": "The crystal's structure or ground state is in some doubt; see the notes after the results.", "values": {"electron_mass_mₑ": 1.8, "electron_masses_by_direction_mₑ": {"along c": 1.2, "along a": 2.1, "along b": 2.5}, "electron_density_of_states_mass_mₑ": 3.0, "effective_density_of_conduction_states_at_300_K_per_cm3": 1.3e+20, "conduction_bottom_at": "near k = (0, 0.42, 0)", "distance_to_the_next_conduction_band_eV": 0.0, "hole_mass_mₑ": 0.86, "hole_masses_by_direction_mₑ": {"along b": 0.46, "along c": 0.95, "along a": 4.4}, "hole_density_of_states_mass_mₑ": 2.1, "effective_density_of_valence_states_at_300_K_per_cm3": 7.6e+19, "valence_top_at": "zone-boundary point k = (0, 0.5, 0.5)", "distance_to_the_next_valence_band_eV": 0.0}, "structure": {"cell": {"a": 9.397, "b": 6.722, "c": 5.084}, "sites": [["Sb", "4c", 0.157, 0.25, 0.3353], ["P", "4c", 0.3884, 0.25, 0.8015], ["O", "4c", 0.0529, 0.25, 0.6938], ["O", "4c", 0.3493, 0.25, 0.5046], ["O", "8d", 0.1711, 0.5673, 0.4435]], "relaxed_in": "r²SCAN+rVV10", "starting_structure": "a calculated one from the Materials Project"}, "ground_state": {"method": "r²SCAN+rVV10", "program": "dft", "energy_above_hull_meV_per_atom": 6, "magnetic_order": "none"}, "notes_on_the_results": {"notes": ["Two bands meet at the valence top, to within 5 meV.", "The remaining notes are on the crystal's structure and ground state.", "The crystal's relaxation moved far from the starting structure.", "The crystal's strongest bonds, judged by their lengths, formed layers before its relaxation, and now form a three-dimensional network.", "The crystal lies 6 meV per atom above another structure of this formula, one from the Materials Project in space group P2_1/m, whose strongest bonds, judged by their lengths, form layers."]}, "run_times": {"this_property": ["r²SCAN+rVV10 single point with band energies, 6 runs (24 atoms, 36 k-points): from 7 s (bands at 40 k-points) to 82 s (bands at 320 k-points) on 16 vCPUs, summing to 2.6 min.", "r²SCAN+rVV10 single point with band energies (24 atoms, 36 k-points, bands at 2 k-points): 19 s on 4 vCPUs (Intel Xeon).", "BoltzTraP2, band interpolation and Boltzmann transport (24 atoms, 8 bands, 688 irreducible k-points): 11 s on 4 vCPUs (Intel Xeon).", "Together these used 44 vCPU-minutes."]}}